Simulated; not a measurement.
{"formula": "Y4ZrN5", "space_group": "I4/m", "property": "electric field gradients and quadrupole couplings", "method": {"name": "r²SCAN", "program": "dft", "known_error": "In our tests on 74 crystals, 83 quadrupole couplings of various elements lay typically 10% from the measured ones, and within 25% four times in five, though small ones can be far off."}, "notes": ["The gradients are for atoms at rest. Vzz is the tensor's principal value of largest size. A coupling is the size of eQVzz/h, for the isotope's tabulated quadrupole moment Q (Stone, IAEA, INDC(NDS)-0833, 2021). A site's number counts its element's sites in the structure's order."], "caution": "Some of these results are doubtful; see the notes after them.", "structure": {"cell": {"a": 7.617, "c": 4.824}, "sites": [["Y", "8h", 0.2008, 0.3996, 0], ["Zr", "2a", 0, 0, 0], ["N", "2b", 0, 0, 0.5], ["N", "8h", 0.0953, 0.7132, 0]], "relaxed_in": "r²SCAN", "starting_structure": "a calculated one from the Alexandria database"}, "values": {"sites": {"Y": {"Vzz_1e21_V_per_m2": 3.34, "asymmetry": 0.17}, "Zr": {"Vzz_1e21_V_per_m2": 7.79, "asymmetry": 0.0, "isotope": "91Zr", "quadrupole_coupling_size_MHz": 33.2, "highest_NQR_line_MHz": 9.95}, "N1": {"Vzz_1e21_V_per_m2": 1.75, "asymmetry": 0.0, "Vzz_axis": "along c (towards a neighbouring Zr)", "isotope": "14N", "quadrupole_coupling_size_MHz": 0.866, "highest_NQR_line_MHz": 0.649}, "N2": {"Vzz_1e21_V_per_m2": 0.59, "asymmetry": 0.44, "Vzz_axis": "at right angles to c (along its bonds to Y and Zr)", "isotope": "14N", "quadrupole_coupling_size_MHz": 0.293, "highest_NQR_line_MHz": 0.252}}}, "ground_state": {"method": "r²SCAN", "program": "dft", "energy_above_hull_meV_per_atom": 9, "magnetic_order": "none"}, "notes_on_the_results": {"notes": ["By Löwdin's projections, N1's p orbital along the axis of Vzz holds 1.39 electrons, and the two across it 1.44 each on average; N2's p orbital along the axis of Vzz holds 1.41 electrons, and the two across it 1.43 each on average. These counts move charge from anions to cations, so they compare only between sites with like neighbours, and to about 0.03 electron. In our tests an imbalance of under 0.2 electron followed the gradient poorly.", "At Y and Zr, a coarser mesh of k-points may change the gradient by up to a quarter, or by 0.04 × 10²¹ V/m² where it is small."]}, "run_times": {"this_property": ["r²SCAN single point with electric field gradients, 2 runs (10 atoms): 7 s (1,296 k-points) and 15 s (2,916 k-points) on 16 vCPUs (AMD EPYC).", "r²SCAN single point (10 atoms, 640 k-points): 15 s on 4 vCPUs (AMD EPYC).", "Together these used 6.9 vCPU-minutes."]}}